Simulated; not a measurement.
{"formula": "Sr2UP3", "space_group": "C2/m", "property": "Bader charges", "method": {"name": "r²SCAN+rVV10, with Bader's analysis of the density", "program": "our DFT code", "known_error": "In our tests on over 100 crystals, our DFT code's and VASP's mean charges of an element differed by 0.01 e in the median, and by about 0.3 e at most, in perchlorates, where our DFT code's match a calculation with all the electrons."}, "notes": ["A Bader charge is not an oxidation state: in a salt it's usually smaller, and in an alloy it also counts how the atoms share the space.", "Our own script averages the atoms' charges, and gives any maximum of the density on a bond between two like atoms of a non-metal or metalloid to those atoms.", "The values leave out spin–orbit coupling.", "The remaining notes are on the crystal's structure and ground state.", "A partly filled 5f shell has several states in r²SCAN, and a calculation can end in one that is up to 0.1 eV per atom above the lowest, with another gap and another ranking of the magnetic orders.", "The ground state's moments on uranium are the spins alone, without the orbital moments that spin–orbit coupling brings. The real moments on uranium, and their order, may be quite different, or they may vanish.", "With spin–orbit coupling a gap in r²SCAN+rVV10 is usually too narrow, so it needn't be nearer the real one than the gap without.", "r²SCAN+rVV10 can choose the wrong magnetic order, or give one to a crystal that really has none."], "caution": "The crystal's structure or ground state is in some doubt; see the notes after the results.", "structure": {"cell": {"a": 7.275, "b": 12.601, "c": 7.334, "beta": 109.43}, "sites": [["Sr", "2a", 0, 0, 0], ["Sr", "2d", 0, 0.5, 0.5], ["Sr", "4g", 0, 0.3389, 0], ["U", "4h", 0, 0.1675, 0.5], ["P", "4i", 0.2122, 0, 0.7175], ["P", "8j", 0.2461, 0.1808, 0.2828]], "relaxed_in": "r²SCAN+rVV10", "starting_structure": "a calculated one from the Alexandria database"}, "values": {"mean_charges_e": {"Sr": 1.43, "U": 1.86, "P": -1.57}, "mean_basin_volumes_Å3": {"Sr": 19.4, "U": 20.5, "P": 33.1}}, "ground_state": {"method": "r²SCAN+rVV10", "program": "our DFT code", "energy_above_hull_meV_per_atom": 0, "magnetic_order": "antiferromagnetic"}, "notes_on_the_results": {"notes": ["The remaining notes are on the crystal's structure and ground state.", "At its size, the gap in r²SCAN+rVV10 is typically 20 to 40% too narrow, by our tests, and can be under half the real one."]}, "run_times": {"this_property": ["Our DFT code, r²SCAN+rVV10 single point with Bader charges (12 atoms, 5×5×5 k-mesh, spin-polarised): 70 s on 16 vCPUs (Intel Xeon)."]}}